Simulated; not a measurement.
{"formula": "TiWN2", "space_group": "P4/mmm", "property": "barrier to an atom's migration", "of": {"atom": "N", "mechanism": "interstitial", "path": "the easiest"}, "method": {"name": "a search for hops in the learned potential PET-MAD, which gave no path to be calculated in r²SCAN", "program": "UPET 0.3.1 and ASE 3.30", "known_error": "For self-interstitials in our tests, plain r²SCAN was within 0.06 eV of the measured barrier in four pure metals, and 0.8 eV above it in platinum."}, "notes": ["Within one search, any second potential only recalculates the energies, with no atom moved, and its figures aren't given here.", "The values leave out spin–orbit coupling."], "values": {"barrier_eV": null}, "structure": {"cell": {"a": 3.027, "c": 4.275}, "sites": [["Ti", "1a", 0, 0, 0], ["W", "1d", 0.5, 0.5, 0.5], ["N", "1b", 0, 0, 0.5], ["N", "1c", 0.5, 0.5, 0]], "relaxed_in": "r²SCAN", "starting_structure": "an ordered model of a disordered alloy, made by putting other elements into a structure from the Materials Project or the Crystallography Open Database and relaxing it with the learned potential PET-OMat"}, "ground_state": {"method": "r²SCAN", "program": "dft", "energy_above_hull_meV_per_atom": 317, "magnetic_order": "none"}, "notes_on_the_results": {"notes": ["No barrier is given, since the perfect crystal is unstable in the learned potential PET-MAD: relaxed from small random shifts, its atoms end up to 0.3 Å from their sites, and its energy falls by 109 meV per atom, which is too far for the search to follow hops between those sites. That rests on structures that the potential relaxed and DFT didn't."]}, "run_times": {"this_property": ["The learned potential PET-MAD, relaxations and nudged elastic bands for an interstitial's hops, unfinished (65 atoms): 23 s on 16 vCPUs (Intel Xeon)."]}}